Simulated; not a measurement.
{"formula": "La2CoHfO6", "space_group": "P2_1/c", "property": "effective masses", "method": {"name": "r²SCAN+U without spin–orbit coupling or phonons, as the bare bands' conductivity masses, averaged over each edge's carriers at 300 K", "program": "The DFT code and BoltzTraP2 26.3.1"}, "notes": ["A carrier's mass is the harmonic mean over directions.", "The distance to the next band is the least at one k-point, among the states within 0.1 eV of the edge.", "The moments are held in their order, which a real crystal may have lost at 300 K. Another order, even of nearly the same energy, can halve or double a heavy mass.", "Values are capped at 50 mₑ. A heavier mass is only rough, and the interpolation's noise can make it far too light.", "These masses can depend strongly on the U, and with the same U two codes differed by a quarter in one of our tests. Real carriers in such a crystal may hop as small polarons, which are left out.", "The remaining notes are on the crystal's structure and ground state.", "In our tests on oxides, the gap in r²SCAN with a U missed measured ones by 0.5 eV on average, and was about as often too wide as too narrow.", "r²SCAN+U can choose the wrong magnetic order, or give one to a crystal that really has none."], "caution": "Some of these results are doubtful; see the notes after them.", "structure": {"cell": {"a": 5.658, "b": 5.8, "c": 9.842, "beta": 124.79}, "sites": [["La", "4e", 0.2364, 0.0479, 0.7486], ["Co", "2a", 0, 0, 0], ["Hf", "2d", 0.5, 0, 0.5], ["O", "4e", 0.1566, 0.2007, 0.4506], ["O", "4e", 0.2464, 0.7085, 0.4456], ["O", "4e", 0.3518, 0.0332, 0.2535]], "relaxed_in": "r²SCAN+U (U = 2.3 eV on Co)", "starting_structure": "a calculated one from the Alexandria database"}, "values": {"electron_mass_mₑ": 34, "electron_masses_by_direction_mₑ": {"along b": 16, "at 20° from the normal to the bc plane": 45, "at 20° from c": "over 50"}, "electron_density_of_states_mass_mₑ": 14, "effective_density_of_conduction_states_at_300_K_per_cm3": 1.3e+21, "distance_to_the_next_conduction_band_of_its_spin_eV": 0.0, "hole_mass_mₑ": 8.3, "hole_masses_by_direction_mₑ": {"at 20° from [101]": 4.8, "along b": 9.1, "at 15° from [10−1]": 22}, "hole_density_of_states_mass_mₑ": 11, "effective_density_of_valence_states_at_300_K_per_cm3": 8.6e+20, "distance_to_the_next_valence_band_of_its_spin_eV": 0.0}, "ground_state": {"method": "r²SCAN+U", "program": "dft", "energy_above_hull_meV_per_atom": 2, "magnetic_order": "antiferromagnetic"}, "notes_on_the_results": {"notes": ["Electrons: 15.6 mₑ along b, 44.8 at 20° from the normal to the bc plane and 1100 at 20° from c, with a harmonic mean of 34.3. Their density-of-states mass, with all bands and valleys, is 14.0 mₑ. At the edge's own wavevector, the next band of its spin lies 0.06 eV higher. Among the states within 0.1 eV of the edge, that vertical distance falls to zero.", "Two bands of one spin meet at the valence top, to within 5 meV.", "The magnetic cell is twice as large as the crystal's primitive cell. That folds the bands, so the next band can be the same one, brought from another wavevector."], "on_the_method": {"known_error": "We have no test on magnets or on bands as narrow as its electrons' and holes', whose masses depend strongly on the functional and the U, and whose real carriers often hop as small polarons."}}, "run_times": {"this_property": ["r²SCAN+U single point with band energies, 6 runs (40 atoms, 80 k-points, spin-polarised): from 54 s (bands at 39 k-points) to 6.3 min (bands at 225 k-points) on 16 vCPUs (AMD EPYC), summing to 19 min.", "BoltzTraP2, band interpolation and Boltzmann transport (40 atoms, 20 bands, 224 irreducible k-points): 4 s on 4 vCPUs (AMD EPYC).", "Together these used 5.1 vCPU-hours."]}}